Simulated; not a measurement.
{"formula": "LiBaAgS2", "space_group": "Cmme", "property": "band gap", "method": {"name": "HSE06, without phonons or spin–orbit coupling, but for the values that name the coupling", "program": "dft", "known_error": "In our tests on 80 compounds of Cu or Ag, HSE06 missed the measured gap by 0.35 eV on average, and was usually too narrow."}, "notes": ["HSE06's band edges were sought on its k-mesh, at points where the ground state's bands lie at or near their edges, and where its own levels pointed to a narrower gap. So a place that symmetry doesn't fix is usually taken from those bands, and is only rough.", "Coordinates of k are in the reciprocal axes of the conventional cell."], "structure": {"cell": {"a": 5.763, "b": 13.686, "c": 5.744}, "sites": [["Li", "4a", 0.25, 0, 0], ["Ag", "4d", 0, 0, 0.5], ["Ba", "4g", 0, 0.25, 0.2566], ["S", "8m", 0, 0.1238, 0.7854]], "relaxed_in": "r²SCAN", "starting_structure": "a calculated one from the Alexandria database"}, "values": {"band_gap_eV": 2.22, "gap_type": "indirect", "valence_top_at": "near k = (0, 0, 0.33)", "conduction_bottom_at": "zone-boundary point k = (0, 1, 0)", "least_direct_gap_eV": 2.42, "least_direct_gap_at": "zone-boundary point k = (0, 1, 0)", "band_gap_with_spin_orbit_eV": 2.21}, "ground_state": {"method": "r²SCAN", "program": "dft", "energy_above_hull_meV_per_atom": 60, "band_gap_eV": 1.67, "magnetic_order": "none"}, "notes_on_the_results": {"notes": ["The gap with spin–orbit coupling is HSE06's, less the 0.01 eV that the coupling takes from the gap in r²SCAN on this structure."]}, "run_times": {"this_property": ["HSE06 single point with band energies (10 atoms, 36 k-points, bands at 3 k-points): 17 s on 16 vCPUs (Intel Xeon).", "r²SCAN+SOC single point with band energies (10 atoms, 36 k-points, with a search for the band edges over many further k-points): 18 s on 16 vCPUs (Intel Xeon).", "Together these used 9.3 vCPU-minutes.", "Of these, the runs added for a study of the band edges with spin–orbit coupling (methods run: r²SCAN+SOC) used 4.8 vCPU-minutes.", "A calculation may also rest on runs that weren't added for it."]}}